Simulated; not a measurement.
{"formula": "Cs3PuBr6", "space_group": "P2_1/c", "property": "electric field gradients and quadrupole couplings", "method": {"name": "r²SCAN+U (U = 1 eV on Pu)", "program": "dft", "known_error": "In our tests on 74 crystals, none a known magnet or with a U, 83 quadrupole couplings lay typically 10% from the measured ones, but small ones can be far off, and in four salts with nearly degenerate d orbitals Fe's Mössbauer splittings were mostly 1.6 to 3 times too large."}, "notes": ["The gradients are for atoms at rest. Vzz is the tensor's principal value of largest size. A coupling is the size of eQVzz/h, for the isotope's tabulated quadrupole moment Q (Stone, IAEA, INDC(NDS)-0833, 2021). A site's number counts its element's sites in the structure's order.", "Spin–orbit coupling is left out, which can move the gradients at and beside Pu. In our tests it moved some heavy elements' by next to nothing, and Bi's in Bi₂Se₃ by over half.", "The gradients are those of the magnetic state, whose order, uneven filling of the orbitals or slight distortion can give a site a gradient or an asymmetry that the structure's symmetry forbids. Where it makes a site's atoms differ, the largest is given. An NQR line leaves out the hyperfine field of that order, which would split it.", "The remaining notes are on the crystal's structure and ground state.", "With spin–orbit coupling a gap in r²SCAN+U is usually too narrow, so it needn't be nearer the real one than the gap without.", "r²SCAN+U can choose the wrong magnetic order, or give one to a crystal that really has none."], "caution": "Some of these results are doubtful; see the notes after them.", "structure": {"cell": {"a": 8.365, "b": 9.081, "c": 14.869, "beta": 126.37}, "sites": [["Cs", "2a", 0, 0, 0], ["Cs", "4e", 0.2755, 0.0758, 0.7448], ["Pu", "2d", 0.5, 0, 0.5], ["Br", "4e", 0.1541, 0.0534, 0.2761], ["Br", "4e", 0.2656, 0.6694, 0.0467], ["Br", "4e", 0.4104, 0.2324, 0.0711]], "relaxed_in": "r²SCAN+U (U = 1 eV on Pu)", "starting_structure": "a calculated one from the Alexandria database"}, "values": {"sites": {"Cs1": {"Vzz_1e21_V_per_m2": 2.5, "asymmetry": 0.82, "isotope": "133Cs", "quadrupole_coupling_size_MHz": 0.207, "highest_NQR_line_MHz": 0.041}, "Cs2": {"Vzz_1e21_V_per_m2": 3.04, "asymmetry": 0.92, "isotope": "133Cs", "quadrupole_coupling_size_MHz": 0.252, "highest_NQR_line_MHz": 0.049}, "Pu": {"Vzz_1e21_V_per_m2": null}, "Br1": {"Vzz_1e21_V_per_m2": 8.12, "asymmetry": 0.35, "Vzz_axis": "towards a neighbouring Pu", "isotope": "79Br", "quadrupole_coupling_size_MHz": 60.6, "highest_NQR_line_MHz": 30.9}, "Br2": {"Vzz_1e21_V_per_m2": 7.67, "asymmetry": 0.28, "Vzz_axis": "towards a neighbouring Pu", "isotope": "79Br", "quadrupole_coupling_size_MHz": 57.3, "highest_NQR_line_MHz": 29.0}, "Br3": {"Vzz_1e21_V_per_m2": 6.79, "asymmetry": 0.42, "Vzz_axis": "towards a neighbouring Pu", "isotope": "79Br", "quadrupole_coupling_size_MHz": 50.7, "highest_NQR_line_MHz": 26.1}}}, "ground_state": {"method": "r²SCAN+U", "program": "dft", "energy_above_hull_meV_per_atom": 21, "magnetic_order": "ferromagnetic", "kind_of_order_is_decided_in_this_method": false}, "notes_on_the_results": {"notes": ["In 10²¹ V/m², Vzz comes out as +7.95 (asymmetry 0.31) at Pu. That isn't given as a value, since the f shell may be partly filled, and this calculation can't be relied on for which of its orbitals are filled.", "By Löwdin's projections, Br1's p orbital along the axis of Vzz holds 1.74 electrons, and the two across it 1.82 each on average; Br2's p orbital along the axis of Vzz holds 1.74 electrons, and the two across it 1.83 each on average; Br3's p orbital along the axis of Vzz holds 1.76 electrons, and the two across it 1.83 each on average. These counts move charge from anions to cations, so they compare only between sites with like neighbours, and to about 0.03 electron. In our tests an imbalance of under 0.2 electron followed the gradient poorly.", "Where the asymmetry is near 1, Vzz's sign and axis say little.", "The remaining notes are on the crystal's structure and ground state.", "The crystal lies 21 meV per atom above another structure of this formula, one built by analogy with a form of Cs₃LaBr₆, in space group P2_1/c too but with its atoms arranged differently.", "The ground state's moments on plutonium are the spins alone, without the orbital moments that spin–orbit coupling brings. The real moments on plutonium, and their order, may be quite different, or they may vanish.", "The magnetic order is undecided, since the lowest states are too close to rank with confidence. The spins lie 8.4 Å or more apart and hardly couple, so they would be paramagnetic at all but the lowest temperatures.", "The electrons with a U may settle in several states, and this is the lowest that a search found in this cell."]}, "run_times": {"this_property": ["r²SCAN+U single point with electric field gradients (20 atoms, 48 k-points, spin-polarised): 73 s on 16 vCPUs (Intel Xeon).", "r²SCAN+U single point (20 atoms, 48 k-points, spin-polarised): 92 s on 16 vCPUs (Intel Xeon).", "Together these used 44 vCPU-minutes."]}}